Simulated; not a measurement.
{"formula": "RbK3Cr2O8", "space_group": "P-3m1", "property": "spin–orbit splittings at the band edges", "method": {"name": "r²SCAN with spin–orbit coupling", "program": "dft", "known_error": "In our tests on 11 semiconductors with no atom heavier than tellurium, r²SCAN's split-off energies were typically 5% under the measured ones (in Carrier and Wei, arXiv:cond-mat/0403409), while its gaps are usually too narrow, and its spin splittings have had only one test against measurement (Sakano et al., arXiv:1205.3005)."}, "notes": ["The bands, and so the gap, were made self-consistent with spin–orbit coupling, with no atom moved.", "The crystal has an inversion, which with time reversal keeps every level twofold, so no band's spins are split.", "The remaining notes are on the crystal's structure and ground state.", "In a chromate or an alkali metal's vanadate, the gap in r²SCAN can be too wide, as four were by 15 to 23% in our tests."], "values": {"r²SCAN_gap_without_the_coupling_eV": 3.36, "r²SCAN_gap_with_the_coupling_eV": 3.35, "valence_top_at": "Γ", "conduction_bottom_at": "M", "valence_spin_splitting_meV": 0, "valence_spin_splitting_coefficient_α_eV_Å": 0, "conduction_spin_splitting_meV": 0, "conduction_spin_splitting_coefficient_α_eV_Å": 0}, "structure": {"cell": {"a": 5.924, "c": 8.568}, "sites": [["Rb", "1a", 0, 0, 0], ["K", "1b", 0, 0, 0.5], ["K", "2d", "1/3", "2/3", 0.2157], ["Cr", "2d", "1/3", "2/3", 0.6986], ["O", "2d", "1/3", "2/3", 0.5091], ["O", "6i", 0.1824, 0.8176, 0.7638]], "relaxed_in": "r²SCAN", "starting_structure": "a calculated one from the Alexandria database"}, "ground_state": {"method": "r²SCAN", "program": "dft", "energy_above_hull_meV_per_atom": 56, "magnetic_order": "none"}, "notes_on_the_results": {"notes": ["Without the coupling, neither edge is a threefold level that lies clear of the other bands, so no split-off energy is given."]}, "run_times": {"this_property": ["r²SCAN+SOC single point with band energies (14 atoms, 36 k-points, with a search for the band edges over many further k-points): 12 s on 16 vCPUs (Intel Xeon)."]}}